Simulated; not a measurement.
{"formula": "C7H5NO5Sr", "space_group": "P-1", "property": "Seebeck coefficient against doping and temperature", "of": {"carriers": "electrons"}, "method": {"name": "Boltzmann equation at a constant relaxation time, on HSE06's bands with spin–orbit coupling, as our own script fitted them to its levels and r²SCAN's", "program": "The DFT code and BoltzTraP2 26.3.1", "known_error": "In our only tests with gaps over 1 eV in r²SCAN, on three oxides and TiCoSb, whose gaps reach 2.2 eV, it fell short of all 14 measured coefficients, typically by a third."}, "notes": ["BoltzTraP2 interpolated the bands from 316 k-points that symmetry leaves distinct, and misses further points near the edges by about 2 meV.", "Each mass is that of one parabolic band with as many electrons and the same conductivity or Seebeck coefficient.", "The values without an axis are for grains of all orientations side by side. In so low a symmetry the axes are the conductivity's principal ones, which are found anew at each doping and temperature.", "While one sign of carrier conducts, the coefficient depends on how the relaxation time changes with energy, and not on its length. The second set of values has scattering in proportion to the density of states, which in doped crystals missed measurements by more, nearly always falling short, and sometimes had the wrong sign.", "The highest power factor is sought among the dopings of 10¹⁷ to 10²¹ per cm³ that give the coefficient the carriers' own sign, and leave the Fermi level within 0.5 eV of the gap.", "Doping only moves the Fermi level in the static crystal's bands, which is crude at 10²¹ per cm³. Phonon drag and polarons are left out, and whether the crystal can be so doped or so heated isn't calculated.", "The remaining notes are on the crystal's structure and ground state.", "The gap in r²SCAN+rVV10 is typically 20 to 30% too narrow, by our tests."], "caution": "Some of these results are doubtful; see the notes after them.", "values": {"net_doping_per_cm3": [1e+18, 1e+19, 1e+20, 1e+21], "seebeck_coefficient_microvolt_per_K": {"300 K": [-724, -526, -327, -126], "600 K": [-762, -564, -365, -162], "900 K": [-786, -588, -389, -188]}, "seebeck_coefficient_with_scattering_by_density_of_states_microvolt_per_K": {"300 K": [-714, -515, -318, -130], "600 K": [-779, -580, -382, -186], "900 K": [-808, -609, -411, -212]}, "seebeck_coefficient_by_axis_microvolt_per_K": {"best conducting": {"300 K": [-726, -528, -329, -128], "600 K": [-760, -562, -363, -159], "900 K": [-780, -581, -382, -180]}, "second": {"300 K": [-730, -531, -332, -121], "600 K": [-771, -572, -374, -173], "900 K": [-805, -606, -408, -210]}, "third": {"300 K": [-697, -498, -301, -115], "600 K": [-756, -558, -359, -162], "900 K": [-781, -582, -384, -184]}}, "conductivity_over_relaxation_time_1e18_per_ohm_m_s": {"300 K": [0.0029, 0.029, 0.29, 2.5], "600 K": [0.0021, 0.021, 0.2, 1.8], "900 K": [0.0017, 0.017, 0.17, 1.5]}, "conductivity_over_relaxation_time_by_axis_1e18_per_ohm_m_s": {"best conducting": {"300 K": [0.0059, 0.059, 0.58, 5.2], "600 K": [0.0042, 0.042, 0.42, 3.8], "900 K": [0.0034, 0.033, 0.33, 3.0]}, "second": {"300 K": [0.0019, 0.019, 0.19, 1.7], "600 K": [0.0014, 0.014, 0.14, 1.3], "900 K": [0.0012, 0.012, 0.12, 1.1]}, "third": {"300 K": [0.00087, 0.0087, 0.084, 0.62], "600 K": [0.00055, 0.0055, 0.054, 0.47], "900 K": [0.00043, 0.0043, 0.043, 0.39]}}, "fermi_level_above_the_conduction_band_bottom_eV": {"300 K": [-0.17, -0.11, -0.05, 0.02], "600 K": [-0.38, -0.26, -0.14, -0.01], "900 K": [-0.6, -0.42, -0.24, -0.05]}, "conductivity_mass_in_electron_masses": {"300 K": [9.8, 9.8, 9.9, 11], "600 K": [14, 14, 14, 15], "900 K": [17, 17, 17, 19]}, "seebeck_mass_in_electron_masses": {"300 K": [6.0, 6.0, 5.9, 4.8], "600 K": [4.0, 4.0, 4.0, 3.4], "900 K": [3.2, 3.2, 3.2, 2.9]}, "highest_power_factor_over_relaxation_time_1e10_W_per_m_K2_s": {"300 K": 4.7, "600 K": 5.0, "900 K": 5.3}, "doping_at_that_power_factor_per_cm3": {"300 K": 5e+20, "600 K": 7e+20, "900 K": 9e+20}, "seebeck_coefficient_at_that_power_factor_microvolt_per_K": {"300 K": -187, "600 K": -194, "900 K": -195}, "gap_of_these_bands_eV": 4.27}, "structure": {"cell": {"a": 6.377, "b": 6.771, "c": 9.953, "alpha": 94.79, "beta": 92.14, "gamma": 118.1}, "sites": [["Sr", "2i", 0.1872, 0.3731, 0.1173], ["C", "2i", 0.0859, 0.8248, 0.1953], ["C", "2i", 0.1693, 0.8041, 0.3348], ["C", "2i", 0.1934, 0.9584, 0.4428], ["C", "2i", 0.2449, 0.925, 0.5726], ["C", "2i", 0.2754, 0.6069, 0.474], ["C", "2i", 0.2863, 0.7446, 0.5895], ["C", "2i", 0.35, 0.7045, 0.7279], ["O", "2i", 0.0493, 0.9884, 0.181], ["O", "2i", 0.0533, 0.6724, 0.1026], ["O", "2i", 0.298, 0.7976, 0.8282], ["O", "2i", 0.4577, 0.2565, 0.9651], ["O", "2i", 0.4516, 0.586, 0.735], ["N", "2i", 0.213, 0.6311, 0.3497], ["H", "2i", 0.1687, 0.1004, 0.4225], ["H", "2i", 0.2548, 0.0372, 0.6598], ["H", "2i", 0.3155, 0.4697, 0.4838], ["H", "2i", 0.377, 0.1166, 0.9048], ["H", "2i", 0.4472, 0.7714, 0.9645]], "relaxed_in": "r²SCAN+rVV10", "starting_structure": "a measured one from the Crystallography Open Database"}, "ground_state": {"method": "r²SCAN+rVV10", "program": "dft", "energy_above_hull_meV_per_atom": 161, "magnetic_order": "none"}, "notes_on_the_results": {"notes": ["The electrons are so heavy that they may hop rather than move in bands, which the calculation assumes.", "The bands are r²SCAN's, corrected by a fit to HSE06's own levels at 61 k-points. Near the edges the fit misses a point that is left out of it by about 28 meV, on average.", "The bands have a gap of 4.27 eV, against a gap of 3.40 eV in r²SCAN with spin–orbit coupling.", "Within 0.3 eV of their bottom, the conduction bands have minima at the zone-boundary point k = (0, 0.5, −0.5) (one valley) and at a point near k = (0.29, −0.17, 0.47) (2 valleys, 0.18 eV higher). Here k is in the reciprocal axes of the conventional cell. Near the valence band's top the fit misses one of HSE06's own levels by 85 meV. Valleys with a barrier of under 15 meV between them count as one."]}, "run_times": {"this_property": ["r²SCAN single point, 2 runs (38 atoms): 9 s (32 k-points) and 18 s (120 k-points) on 16 vCPUs (AMD EPYC).", "r²SCAN single point with band energies, 3 runs (38 atoms, 32 k-points): from 8 s (bands at 15 k-points) to 21 s (bands at 104 k-points) on 16 vCPUs (AMD EPYC), summing to 40 s.", "r²SCAN+SOC single point with band energies, 6 runs (38 atoms, 32 k-points): from 20 s (bands at 7 k-points) to 67 s (bands at 91 k-points) on 16 vCPUs (AMD EPYC), summing to 4.4 min.", "Gaussian-process model of a hybrid's correction to the bands, 5 runs: 1 to 4 s each on 4 vCPUs (AMD EPYC), summing to 12 s.", "HSE06+SOC single point with band energies, 5 runs (38 atoms, 12 k-points, light settings): from 48 s (bands at 9 k-points) to 3.1 min (bands at 12 k-points) on 32 vCPUs, summing to 10 min.", "BoltzTraP2, band interpolation and Boltzmann transport (38 atoms, 17 bands, 316 irreducible k-points): 7 s on 4 vCPUs (AMD EPYC).", "BoltzTraP2, band interpolation and search for valleys (38 atoms, 17 bands, 316 irreducible k-points): 3 s on 4 vCPUs (AMD EPYC).", "Together these used 6.9 vCPU-hours."]}}